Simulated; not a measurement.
{"formula": "Zn4(P2S6)3", "space_group": "C2/m", "property": "infrared spectrum", "method": {"name": "r²SCAN+rVV10, from the harmonic vibrations at Γ and the Born charges, with the response to a field in r²SCAN", "program": "dft", "known_error": "In our tests of r²SCAN on 200 measured infrared and Raman lines of 41 crystals, half of the frequencies were within 1.6% and nine in ten within 7%, soft ones worst, but no intensity was compared with a measurement."}, "notes": ["By symmetry, the optical modes are 24Ag + 18Bg, seen in Raman spectra alone; and 17Au + 22Bu, seen in infrared spectra alone.", "Only a few kinds of bond are examined in naming a mode's motion, so it may also stretch others.", "The lines are at their harmonic, transverse frequencies. Stability away from Γ wasn't calculated. Intensities are areas, averaged over directions and for a mole of the formula as it's written. A relative one has the largest as 100, and is null where symmetry forbids the line. Brackets give the direction of the field that is absorbed. Only the main shares of the kinetic energy are given.", "The remaining notes are on the crystal's structure and ground state.", "The gap in r²SCAN+rVV10 is typically 20 to 30% too narrow, by our tests."], "caution": "Some of these results are doubtful; see the notes after them.", "values": {"infrared_active_lines": 39, "strongest_line_cm-1": 599, "its_intensity_km_per_mol": 2434, "total_intensity_km_per_mol": 8220, "highest_polar_longitudinal_frequency_cm-1": 640, "lines": [{"frequency_cm-1": 56, "symmetry": "Au (∥ b)", "relative_intensity": 0, "raman_active": false, "kinetic_energy": "S 88%"}, {"frequency_cm-1": 57, "symmetry": "Ag", "relative_intensity": null, "raman_active": true, "kinetic_energy": "S 70%, P 24%"}, {"frequency_cm-1": 58, "symmetry": "Bg", "relative_intensity": null, "raman_active": true, "kinetic_energy": "S 51%, Zn 44%"}, {"frequency_cm-1": 60, "symmetry": "Bg", "relative_intensity": null, "raman_active": true, "kinetic_energy": "S 53%, Zn 44%"}, {"frequency_cm-1": 70, "symmetry": "Au (∥ b)", "relative_intensity": 0, "raman_active": false, "kinetic_energy": "S 73%, Zn 20%"}, {"frequency_cm-1": 72, "symmetry": "Bu (⊥ b)", "relative_intensity": 0, "raman_active": false, "kinetic_energy": "S 56%, Zn 24%, P 20%"}, {"frequency_cm-1": 74, "symmetry": "Ag", "relative_intensity": null, "raman_active": true, "kinetic_energy": "Zn 58%, S 37%"}, {"frequency_cm-1": 75, "symmetry": "Bg", "relative_intensity": null, "raman_active": true, "kinetic_energy": "S 88%"}, {"frequency_cm-1": 83, "symmetry": "Au (∥ b)", "relative_intensity": 0, "raman_active": false, "kinetic_energy": "S 62%, Zn 30%"}, {"frequency_cm-1": 84, "symmetry": "Bu (⊥ b)", "relative_intensity": 0, "raman_active": false, "kinetic_energy": "S 70%, P 17%"}, {"frequency_cm-1": 87, "symmetry": "Au (∥ b)", "relative_intensity": 0, "raman_active": false, "kinetic_energy": "Zn 63%, S 35%"}, {"frequency_cm-1": 87, "symmetry": "Ag", "relative_intensity": null, "raman_active": true, "kinetic_energy": "S 68%, Zn 22%"}, {"frequency_cm-1": 88, "symmetry": "Bg", "relative_intensity": null, "raman_active": true, "kinetic_energy": "S 79%, Zn 21%"}, {"frequency_cm-1": 92, "symmetry": "Bg", "relative_intensity": null, "raman_active": true, "kinetic_energy": "S 53%, Zn 38%"}, {"frequency_cm-1": 94, "symmetry": "Ag", "relative_intensity": null, "raman_active": true, "kinetic_energy": "S 50%, Zn 28%, P 21%"}, {"frequency_cm-1": 100, "symmetry": "Bg", "relative_intensity": null, "raman_active": true, "kinetic_energy": "S 79%"}, {"frequency_cm-1": 101, "symmetry": "Au (∥ b)", "relative_intensity": 1, "raman_active": false, "kinetic_energy": "S 77%, Zn 21%"}, {"frequency_cm-1": 108, "symmetry": "Bu (⊥ b)", "relative_intensity": 0, "raman_active": false, "kinetic_energy": "S 59%, Zn 27%"}, {"frequency_cm-1": 114, "symmetry": "Au (∥ b)", "relative_intensity": 2, "raman_active": false, "kinetic_energy": "S 63%, Zn 33%"}, {"frequency_cm-1": 123, "symmetry": "Bg", "relative_intensity": null, "raman_active": true, "kinetic_energy": "S 53%, Zn 47%"}, {"frequency_cm-1": 136, "symmetry": "Bu (⊥ b)", "relative_intensity": 3, "raman_active": false, "kinetic_energy": "Zn 49%, S 44%"}, {"frequency_cm-1": 138, "symmetry": "Ag", "relative_intensity": null, "raman_active": true, "kinetic_energy": "Zn 65%, S 29%"}, {"frequency_cm-1": 145, "symmetry": "Au (∥ b)", "relative_intensity": 0, "raman_active": false, "kinetic_energy": "S 98%"}, {"frequency_cm-1": 146, "symmetry": "Bg", "relative_intensity": null, "raman_active": true, "kinetic_energy": "S 91%"}, {"frequency_cm-1": 156, "symmetry": "Ag", "relative_intensity": null, "raman_active": true, "kinetic_energy": "S 46%, Zn 40%"}, {"frequency_cm-1": 160, "symmetry": "Ag", "relative_intensity": null, "raman_active": true, "kinetic_energy": "S 88%"}, {"frequency_cm-1": 160, "symmetry": "Au (∥ b)", "relative_intensity": 0, "raman_active": false, "kinetic_energy": "S 57%, Zn 24%, P 20%"}, {"frequency_cm-1": 164, "symmetry": "Bu (⊥ b)", "relative_intensity": 0, "raman_active": false, "kinetic_energy": "S 43%, Zn 39%, P 17%"}, {"frequency_cm-1": 170, "symmetry": "Bu (⊥ b)", "relative_intensity": 1, "raman_active": false, "kinetic_energy": "S 71%, P 19%"}, {"frequency_cm-1": 175, "symmetry": "Bu (⊥ b)", "relative_intensity": 1, "raman_active": false, "kinetic_energy": "S 46%, P 30%, Zn 24%"}, {"frequency_cm-1": 181, "symmetry": "Ag", "relative_intensity": null, "raman_active": true, "kinetic_energy": "S 87%"}, {"frequency_cm-1": 197, "symmetry": "Au (∥ b)", "relative_intensity": 1, "raman_active": false, "kinetic_energy": "S 68%, P 28%"}, {"frequency_cm-1": 197, "symmetry": "Bg", "relative_intensity": null, "raman_active": true, "kinetic_energy": "S 70%, P 23%"}, {"frequency_cm-1": 213, "symmetry": "Bg", "relative_intensity": null, "raman_active": true, "kinetic_energy": "S 67%, P 23%"}, {"frequency_cm-1": 213, "symmetry": "Bu (⊥ b)", "relative_intensity": 6, "raman_active": false, "kinetic_energy": "S 62%, P 29%"}, {"frequency_cm-1": 217, "symmetry": "Ag", "relative_intensity": null, "raman_active": true, "kinetic_energy": "S 64%, P 27%"}, {"frequency_cm-1": 222, "symmetry": "Bu (⊥ b)", "relative_intensity": 0, "raman_active": false, "kinetic_energy": "S 69%, P 21%"}, {"frequency_cm-1": 228, "symmetry": "Au (∥ b)", "relative_intensity": 1, "raman_active": false, "kinetic_energy": "S 68%, P 17%"}, {"frequency_cm-1": 230, "symmetry": "Bg", "relative_intensity": null, "raman_active": true, "kinetic_energy": "S 69%, P 20%"}, {"frequency_cm-1": 241, "symmetry": "Ag", "relative_intensity": null, "raman_active": true, "kinetic_energy": "S 67%, Zn 17%, P 16%"}, {"frequency_cm-1": 259, "symmetry": "Bu (⊥ b)", "relative_intensity": 7, "raman_active": false, "kinetic_energy": "S 86%"}, {"frequency_cm-1": 259, "symmetry": "Au (∥ b)", "relative_intensity": 5, "raman_active": false, "kinetic_energy": "S 92%"}, {"frequency_cm-1": 266, "symmetry": "Bg", "relative_intensity": null, "raman_active": true, "kinetic_energy": "S 82%"}, {"frequency_cm-1": 267, "symmetry": "Ag", "relative_intensity": null, "raman_active": true, "kinetic_energy": "S 78%, P 16%"}, {"frequency_cm-1": 272, "symmetry": "Ag", "relative_intensity": null, "raman_active": true, "kinetic_energy": "S 68%, P 25%"}, {"frequency_cm-1": 273, "symmetry": "Bg", "relative_intensity": null, "raman_active": true, "kinetic_energy": "S 82%, Zn 17%"}, {"frequency_cm-1": 275, "symmetry": "Bu (⊥ b)", "relative_intensity": 1, "raman_active": false, "kinetic_energy": "S 72%, P 24%"}, {"frequency_cm-1": 277, "symmetry": "Au (∥ b)", "relative_intensity": 20, "raman_active": false, "kinetic_energy": "S 81%, Zn 16%"}, {"frequency_cm-1": 296, "symmetry": "Bg", "relative_intensity": null, "raman_active": true, "kinetic_energy": "S 88%"}, {"frequency_cm-1": 297, "symmetry": "Au (∥ b)", "relative_intensity": 0, "raman_active": false, "kinetic_energy": "S 83%"}, {"frequency_cm-1": 302, "symmetry": "Ag", "relative_intensity": null, "raman_active": true, "kinetic_energy": "S 91%"}, {"frequency_cm-1": 303, "symmetry": "Bg", "relative_intensity": null, "raman_active": true, "kinetic_energy": "S 83%, Zn 15%"}, {"frequency_cm-1": 311, "symmetry": "Au (∥ b)", "relative_intensity": 0, "raman_active": false, "kinetic_energy": "S 82%, Zn 17%"}, {"frequency_cm-1": 312, "symmetry": "Bu (⊥ b)", "relative_intensity": 11, "raman_active": false, "kinetic_energy": "S 85%"}, {"frequency_cm-1": 315, "symmetry": "Ag", "relative_intensity": null, "raman_active": true, "kinetic_energy": "S 78%, Zn 17%"}, {"frequency_cm-1": 327, "symmetry": "Bu (⊥ b)", "relative_intensity": 7, "raman_active": false, "kinetic_energy": "S 75%"}, {"frequency_cm-1": 348, "symmetry": "Ag", "relative_intensity": null, "raman_active": true, "kinetic_energy": "S 85%"}, {"frequency_cm-1": 349, "symmetry": "Bu (⊥ b)", "relative_intensity": 0, "raman_active": false, "kinetic_energy": "S 83%"}, {"frequency_cm-1": 371, "symmetry": "Bu (⊥ b)", "relative_intensity": 2, "raman_active": false, "kinetic_energy": "S 51%, P 49%", "motion": "stretches P–S"}, {"frequency_cm-1": 371, "symmetry": "Ag", "relative_intensity": null, "raman_active": true, "kinetic_energy": "S 54%, P 45%", "motion": "stretches P–S"}, {"frequency_cm-1": 374, "symmetry": "Ag", "relative_intensity": null, "raman_active": true, "kinetic_energy": "S 77%, P 23%"}, {"frequency_cm-1": 394, "symmetry": "Bu (⊥ b)", "relative_intensity": 13, "raman_active": false, "kinetic_energy": "S 83%, P 15%", "motion": "stretches P–S"}, {"frequency_cm-1": 395, "symmetry": "Ag", "relative_intensity": null, "raman_active": true, "kinetic_energy": "S 82%, P 16%", "motion": "stretches P–S"}, {"frequency_cm-1": 424, "symmetry": "Bu (⊥ b)", "relative_intensity": 0, "raman_active": false, "kinetic_energy": "S 97%", "motion": "stretches P–S"}, {"frequency_cm-1": 425, "symmetry": "Ag", "relative_intensity": null, "raman_active": true, "kinetic_energy": "S 97%", "motion": "stretches P–S"}, {"frequency_cm-1": 453, "symmetry": "Bu (⊥ b)", "relative_intensity": 3, "raman_active": false, "kinetic_energy": "S 74%, P 25%", "motion": "stretches P–S"}, {"frequency_cm-1": 521, "symmetry": "Ag", "relative_intensity": null, "raman_active": true, "kinetic_energy": "P 52%, S 47%", "motion": "stretches P–S"}, {"frequency_cm-1": 527, "symmetry": "Bu (⊥ b)", "relative_intensity": 93, "raman_active": false, "kinetic_energy": "P 53%, S 47%", "motion": "stretches P–S"}, {"frequency_cm-1": 534, "symmetry": "Ag", "relative_intensity": null, "raman_active": true, "kinetic_energy": "P 69%, S 31%", "motion": "stretches P–S"}, {"frequency_cm-1": 549, "symmetry": "Bu (⊥ b)", "relative_intensity": 7, "raman_active": false, "kinetic_energy": "P 60%, S 40%", "motion": "stretches P–S"}, {"frequency_cm-1": 552, "symmetry": "Ag", "relative_intensity": null, "raman_active": true, "kinetic_energy": "P 62%, S 38%", "motion": "stretches P–S"}, {"frequency_cm-1": 572, "symmetry": "Ag", "relative_intensity": null, "raman_active": true, "kinetic_energy": "P 67%, S 33%", "motion": "stretches P–S"}, {"frequency_cm-1": 578, "symmetry": "Bu (⊥ b)", "relative_intensity": 17, "raman_active": false, "kinetic_energy": "P 60%, S 39%", "motion": "stretches P–S"}, {"frequency_cm-1": 595, "symmetry": "Bg", "relative_intensity": null, "raman_active": true, "kinetic_energy": "P 60%, S 39%", "motion": "stretches P–S"}, {"frequency_cm-1": 599, "symmetry": "Au (∥ b)", "relative_intensity": 100, "raman_active": false, "kinetic_energy": "P 60%, S 39%", "motion": "stretches P–S"}, {"frequency_cm-1": 602, "symmetry": "Bg", "relative_intensity": null, "raman_active": true, "kinetic_energy": "P 63%, S 37%", "motion": "stretches P–S"}, {"frequency_cm-1": 604, "symmetry": "Au (∥ b)", "relative_intensity": 25, "raman_active": false, "kinetic_energy": "P 61%, S 39%", "motion": "stretches P–S"}, {"frequency_cm-1": 609, "symmetry": "Ag", "relative_intensity": null, "raman_active": true, "kinetic_energy": "P 63%, S 37%", "motion": "stretches P–S"}, {"frequency_cm-1": 614, "symmetry": "Bu (⊥ b)", "relative_intensity": 4, "raman_active": false, "kinetic_energy": "P 65%, S 35%", "motion": "stretches P–S"}, {"frequency_cm-1": 631, "symmetry": "Au (∥ b)", "relative_intensity": 0, "raman_active": false, "kinetic_energy": "P 61%, S 39%", "motion": "stretches P–S"}, {"frequency_cm-1": 638, "symmetry": "Bg", "relative_intensity": null, "raman_active": true, "kinetic_energy": "P 63%, S 37%", "motion": "stretches P–S"}]}, "structure": {"cell": {"a": 18.169, "b": 10.608, "c": 6.531, "beta": 95.74}, "sites": [["Zn", "8j", 0.1255, 0.1738, 0.1751], ["P", "4i", 0.0241, 0, 0.8495], ["P", "4i", 0.2805, 0, 0.1228], ["P", "4i", 0.3751, 0, 0.7923], ["S", "4i", 0.0733, 0, 0.3441], ["S", "4i", 0.2583, 0, 0.7954], ["S", "4i", 0.3966, 0, 0.119], ["S", "8j", 0.0804, 0.1621, 0.829], ["S", "8j", 0.0842, 0.3498, 0.3419], ["S", "8j", 0.2474, 0.3383, 0.7469]], "relaxed_in": "r²SCAN+rVV10", "starting_structure": "a measured one from the Crystallography Open Database"}, "ground_state": {"method": "r²SCAN+rVV10", "program": "dft", "energy_above_hull_meV_per_atom": 0, "magnetic_order": "none"}, "notes_on_the_results": {"notes": ["The second strongest line, at 527 cm⁻¹, is 93% as strong as the strongest, so a small error could make them change places.", "The Born charges, as means over directions and each element's atoms, are 1.77 for Zn, 2.45 for P and −1.21 for S. A line's dipole needn't follow from the mean Born charges, since their principal values run from 1.04 to 2.32 for Zn, from 0.64 to 3.75 for P and from −2.64 to −0.30 for S."]}, "run_times": {"this_property": ["r²SCAN+rVV10 finite-difference Γ-point phonons with their ground state (28 atoms, 30 k-points): 7.8 min on 16 vCPUs (AMD EPYC).", "r²SCAN DFPT permittivity and Born charges with their ground state (28 atoms, 30 k-points, further k-points of its own for the field's response): 62 s on 16 vCPUs (AMD EPYC).", "Together these used 2.3 vCPU-hours."]}}